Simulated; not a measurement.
{"formula": "W2MoTe6", "space_group": "P-6m2", "property": "Raman spectrum", "method": {"name": "harmonic modes at Γ, from force constants by displacements in r²SCAN+rVV10, and Born charges and Raman tensors by perturbation theory in r²SCAN, with Placzek's formula for a powder's areas at 532 nm and 300 K, off resonance", "program": "The DFT code, with our own scripts for the modes, their symmetries and their areas", "known_error": "In our tests on 40 insulators, half of 110 measured Raman lines were met within 1.4%, and nine in ten within 7%; the line of largest area was the one that is measured strongest in 8 of 10 crystals (whose spectra we took from memory), and no efficiency was set against a measured one."}, "notes": ["Strongest means of largest area. Widths aren't calculated, and a narrow line may stand taller.", "Only a few kinds of bond are examined in naming a mode's motion, so it may also stretch others.", "Polar modes are given at their transverse frequencies, with only the Raman area that is scattered within about 15 cm⁻¹ of those. Their longitudinal and oblique waves scatter at other frequencies, and are left out of the lines, the total and the shares.", "Stability away from Γ wasn't calculated.", "The values leave out spin–orbit coupling.", "The remaining notes are on the crystal's structure and ground state.", "Without spin–orbit coupling, a narrow gap in r²SCAN+rVV10 of a compound of Sb, Te, Hg or Tl can be too wide as well as too narrow.", "With spin–orbit coupling a gap in r²SCAN+rVV10 is usually too narrow, so it needn't be nearer the real one than the gap without."], "caution": "Some of these results are doubtful; see the notes after them.", "values": {"lines_allowed_by_symmetry": 12, "strongest_line_cm-1": 182, "strongest_line_percent_of_area": 72, "strongest_line_efficiency_1e-9_per_cm_per_sr": 3600, "total_efficiency_1e-9_per_cm_per_sr": 4900, "lines": [{"frequency_cm-1": 6, "symmetry": "E″", "area_percent_of_strongest": null, "kinetic_energy_and_motion": "Te 58%, W 42%"}, {"frequency_cm-1": 20, "symmetry": "E′", "area_percent_of_strongest": null, "kinetic_energy_and_motion": "Te 69%, Mo 19%"}, {"frequency_cm-1": 24, "symmetry": "A1′", "area_percent_of_strongest": null, "kinetic_energy_and_motion": "Te 58%, W 42%"}, {"frequency_cm-1": 119, "symmetry": "E″", "area_percent_of_strongest": 1, "kinetic_energy_and_motion": "Te 100%"}, {"frequency_cm-1": 123, "symmetry": "E″", "area_percent_of_strongest": "<1", "kinetic_energy_and_motion": "Te 100%"}, {"frequency_cm-1": 123, "symmetry": "E′", "area_percent_of_strongest": "<1", "kinetic_energy_and_motion": "Te 100%"}, {"frequency_cm-1": 176, "symmetry": "A1′", "area_percent_of_strongest": 28, "kinetic_energy_and_motion": "Te 100%; stretches Mo–Te"}, {"frequency_cm-1": 182, "symmetry": "A1′", "area_percent_of_strongest": 100, "kinetic_energy_and_motion": "Te 100%; stretches W–Te"}, {"frequency_cm-1": 200, "symmetry": "E″", "area_percent_of_strongest": "<1", "kinetic_energy_and_motion": "W 58%, Te 42%; stretches W–Te"}, {"frequency_cm-1": 200, "symmetry": "E′", "area_percent_of_strongest": 6, "kinetic_energy_and_motion": "W 58%, Te 42%; stretches W–Te"}, {"frequency_cm-1": 238, "symmetry": "E′", "area_percent_of_strongest": 2, "kinetic_energy_and_motion": "Mo 73%, Te 27%; stretches Mo–Te"}, {"frequency_cm-1": 247, "symmetry": "A1′", "area_percent_of_strongest": "<1", "kinetic_energy_and_motion": "W 58%, Te 42%; stretches W–Te"}], "optical_modes_by_where_symmetry_allows_them": {"Raman": "4A1′ + 4E″", "infrared": "4A2″", "Raman and infrared": "4E′"}, "mean_electronic_permittivity": 13.84}, "structure": {"cell": {"a": 3.539, "c": 22.045}, "sites": [["W", "2g", 0, 0, 0.3221], ["Mo", "1c", "1/3", "2/3", 0], ["Te", "2g", 0, 0, 0.0815], ["Te", "2h", "1/3", "2/3", 0.2404], ["Te", "2h", "1/3", "2/3", 0.4037]], "relaxed_in": "r²SCAN+rVV10", "starting_structure": "a calculated one from the Alexandria database"}, "ground_state": {"method": "r²SCAN+rVV10", "program": "dft", "energy_above_hull_meV_per_atom": 32, "magnetic_order": "none"}, "notes_on_the_results": {"notes": ["Its lines under 50 cm⁻¹ aren't counted among the strongest, in the shares or in the efficiencies. They lie close to the laser's own line, and their areas go nearly as the inverse square of an unsure frequency. As calculated, and in percent of the strongest line above 50 cm⁻¹, those areas are 18 at 6, 14 at 20 and 14 at 24 cm⁻¹.", "In the vibration at 182 cm⁻¹, with the largest move of an atom taken as 0.1 Å, the first-order changes of length include +0.02 Å for Mo–Te (2.72 Å long) and +0.07 Å for W–Te (2.72 Å long).", "For the three strongest lines above 50 cm⁻¹, the sites with at least 15% of the kinetic energy are: Te2 (48%) and Te3 (48%) in the A1′ line at 182 cm⁻¹; Te1 (96%) in the A1′ line at 176 cm⁻¹; W (58%), Te3 (21%) and Te2 (21%) in the E′ line at 200 cm⁻¹. An element's sites are numbered in the structure's order.", "With a least direct gap of only 0.98 eV in r²SCAN+rVV10, the Raman strengths are rough, and in our test a gap of 1.2 eV gave ZnO the wrong strongest line. They grow fast as a gap narrows, so any error in the gap shows in them, and a laser of 2.33 eV that is near the real gap, or above it, gives other strengths, by resonance.", "The lowest frequency is too near zero to tell whether the crystal would distort, since for such a vibration a real one under 20 cm⁻¹ can't be told from an imaginary one.", "The remaining notes are on the crystal's structure and ground state.", "In a separate calculation of its elastic constants at 0 K, a strain lowered the structure's energy, so it came out mechanically unstable. These values are for it undistorted."]}, "run_times": {"this_property": ["r²SCAN+rVV10 finite-difference Γ-point phonons with their ground state (9 atoms, 162 k-points): 3.5 min on 16 vCPUs (AMD EPYC).", "r²SCAN DFPT permittivity and Born charges with their ground state (9 atoms, 162 k-points, 1,600-point k-mesh for the field's response in a reduced basis): 5.9 min on 16 vCPUs (AMD EPYC).", "r²SCAN DFPT Raman tensors and χ⁽²⁾ with their ground state, 2 runs (9 atoms): 19 min (49 k-points, 288-point k-mesh for the field's response in a reduced basis) and 1.8 h (162 k-points, 1,600-point k-mesh for the field's response in a reduced basis) on 16 vCPUs (AMD EPYC).", "Together these used 36 vCPU-hours."]}}